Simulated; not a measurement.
{"formula": "Bi2Te3", "space_group": "R-3m", "property": "a dopant's or impurity's charge states, levels and formation energy", "of": {"defect": "Si on Bi's site"}, "series": ["Guests on Bi's site in Bi2Te3 (R-3m)", "Si on Bi's site in different crystals"], "results": {"r²SCAN+rVV10": {"method": {"name": "r²SCAN+rVV10 supercell at one k-point, searched from several starting structures in PBEsol, corrected for its size, and set against HSE06's band edges, with the energies of the states that are stable or nearly so from a larger supercell of 95 atoms at four k-points", "program": "VASP 6.6.1 for the supercells and the alignment of the band edges, and our DFT code for the host's permittivities, gap in HSE06 and competing phases, with our own scripts for the search, the relaxations and the size correction", "known_error": "As it's run here, 23 levels of single acceptors were 0.20 eV from measured ones on average, or 48% of their mean depth, and mostly too deep. It gave no value for 1 more, which may be the harder ones. For impurities of all sorts it missed our pass mark in Ge, since it lacked over a fifth of the levels and it often mistook the change from one guest to another: 29 levels were 24% of the gap off on average, and mostly too high. The tests of the method as it's run here weren't blind: the calculation, and our rules for which values count, were refined after results on those cases had been seen, though nothing was fitted to them. With earlier builds and no larger supercell, a blind test missed our pass mark on 15 acceptors, whose depths were 0.20 eV from measured ones on average (75% of the mean depth), and mostly too large. Formation energies were checked only for 8 interstitial 3d metals in Si, and were 0.43 eV (16%) from measured ones on average, and mostly too low.", "formation_energies": "They are VASP's, all shifted by under 0.01 eV, which is our DFT code's difference from it on single points at a charge of −1, each with its own elements. That is because VASP's PAW files here are lighter."}, "values": {"host_band_gap_in_HSE06_eV": 0.84, "stable_charges": [1, -1], "transition_levels": [{"charges": "+1/-1", "above_valence_band_eV": 0.33, "below_conduction_band_eV": 0.52}], "formation_energy_with_fermi_level_at_valence_band_top_eV": {"+1": 0.82, "0": 1.37, "-1": 1.48}, "formation_energy_with_fermi_level_in_mid_gap_eV": 1.05, "growth_for_these_energies": {"favours_the_defect": "most", "chemical_potentials_from_elements_at_0_K_eV": {"Si": 0.0, "Bi": -0.25}, "in_equilibrium_with": ["solid BiSiTe₃ from OQMD"]}}, "bader_charges": {"method": "Bader's partition of r²SCAN+rVV10's density in our DFT code, on VASP's structures and spins, in units of e. They are usually much smaller than formal charges.", "by_the_cell's_charge": {"+1": {"guest": 0.71, "atom_that_it_replaces": 0.74, "nearest_neighbours": [{"element": "Te", "count": 4, "in_the_perfect_crystal": -0.48}]}, "−1": {"guest": 0.43, "atom_that_it_replaces": 0.74, "nearest_neighbours": [{"element": "Te", "count": 6, "mean_charge": -0.52, "in_the_perfect_crystal": -0.54}]}}}, "second_code": {"method": "Our DFT code repeated the stable states in r²SCAN+rVV10 as single points on VASP's structures and spins, with its own PAW files and its own energies of the elements. It then searched each for a lower electronic state, with the spin free and the atoms held. The structures, the band edges, any change in a larger supercell and any hydrogen-like estimate are taken from the first calculation, so those aren't checked.", "levels_above_valence_band": {"(+1/−1)": {"VASP_eV": 0.33, "dft_eV": 0.34, "difference_as_percent_of_the_gap": 2.0}}, "formation_energy_from_the_elements_in_mid_gap": {"VASP_eV": 1.3, "dft_eV": 1.3, "difference_as_percent": 0.0}, "search_by_charge": {"+1": "It found no state more than 0.05 eV lower.", "−1": "It found no state more than 0.05 eV lower."}}}, "HSE06": {"method": {"name": "HSE06 supercell at one k-point, with the atoms relaxed from where r²SCAN+rVV10 left them after a search in PBEsol, and corrected for its size, with r²SCAN+rVV10's changes of energy in a larger supercell of 95 atoms at four k-points", "program": "Our DFT code, after the semilocal runs in VASP 6.6.1, with our own scripts for the search, the relaxations and the size correction", "known_error": "As it's run here, 22 levels of single acceptors were 0.12 eV from measured ones on average, or 29% of their mean depth. It gave no value for 2 more, which may be the harder ones. For impurities of all sorts it missed our pass mark in Ge, since it lacked over a fifth of the levels and it often mistook the change from one guest to another: 30 levels were 24% of the gap off on average, and mostly too high. The tests of the method as it's run here weren't blind: the calculation, and our rules for which values count, were refined after results on those cases had been seen, though nothing was fitted to them."}, "values": {"host_band_gap_eV": 0.86, "stable_charges": [1, -1], "transition_levels": [{"charges": "+1/-1", "above_valence_band_eV": 0.39, "below_conduction_band_eV": 0.47}]}, "second_code": {"method": "For a random sample, VASP repeated this study in HSE06 with its own PAW files, from the same structures of r²SCAN's, which it relaxed. It shares the host's gap, the step from the supercell's k-point to the valence-band top, the permittivity and r²SCAN's changes in a larger supercell. It tried only the spins that r²SCAN had, and made no search for a lower state.", "levels_above_valence_band": {"(+1/−1)": {"dft_eV": 0.39, "VASP_eV": 0.42, "difference_as_percent_of_the_gap": 3.2}}, "formation_energy_from_the_elements_in_mid_gap": {"dft_eV": 1.23, "VASP_eV": 1.26, "difference_as_percent": 2.7}}}, "DD-RSH-CAM": {"method": {"name": "DD-RSH-CAM supercell at one k-point, with the atoms relaxed from where r²SCAN+rVV10 left them after a search in PBEsol, and corrected for its size, with r²SCAN+rVV10's changes of energy in a larger supercell of 95 atoms at four k-points", "program": "Our DFT code, after the semilocal runs in VASP 6.6.1, with our own scripts for the search, the relaxations and the size correction", "known_error": "As it's run here, 20 levels of single acceptors were 0.53 eV from measured ones on average, or 122% of their mean depth, and mostly too deep. We count that as a miss. It gave no value for 4 more, which may be the harder ones. For impurities of all sorts it missed our pass mark in Ge, since it lacked over a fifth of the levels and it often mistook the change from one guest to another: 30 levels were 23% of the gap off on average, and mostly too high. The tests of the method as it's run here weren't blind: the calculation, and our rules for which values count, were refined after results on those cases had been seen, though nothing was fitted to them."}, "values": {"host_band_gap_eV": 0.7, "stable_charges": [1, -1], "further_charges_may_be_stable": true, "transition_levels": [{"charges": "+1/-1", "above_valence_band_eV": 0.22, "below_conduction_band_eV": 0.48}]}, "second_code": {"method": "For a random sample, VASP repeated this study in DD-RSH-CAM with its own PAW files, from the same structures of r²SCAN's, which it relaxed. It shares the host's gap, the step from the supercell's k-point to the valence-band top, the permittivity and r²SCAN's changes in a larger supercell. It tried only the spins that r²SCAN had, and made no search for a lower state.", "levels_above_valence_band": {"(+1/−1)": {"dft_eV": 0.22, "VASP_eV": 0.25, "difference_as_percent_of_the_gap": 3.9}}}}}, "formation_energy_from_the_elements_in_mid_gap": {"about": "The guest comes from its element at 0 K, and any atom that it replaces returns to its own, so no compound limits their chemical potentials. The Fermi level is in the middle of HSE06's gap, and each method has its own lowest charge there. The elements have r²SCAN's structures and magnetic orders in each method, but for weak moments and moves worth under 0.05 eV, and any change that r²SCAN found in a larger supercell is added in each. Unless it's noted otherwise, the r²SCAN and rev-vdW-DF2 values are VASP's, shifted by our DFT code's difference from it on single points in r²SCAN. The HSE06 value comes from the same code and supercells as its levels, with no dispersion forces. The rev-vdW-DF2 value comes from single points in VASP on r²SCAN's structures and spins, at each charge within 0.5 eV of the lowest in r²SCAN. HSE06's and rev-vdW-DF2's formation energies haven't been checked against measurements.", "r²SCAN+rVV10": {"program": "VASP, shifted towards our DFT code", "charge": -1, "energy_eV": 1.3}, "HSE06": {"program": "our DFT code", "charge": -1, "energy_eV": 1.23, "by_charge_with_fermi_level_at_valence_band_top_eV": {"+1": 0.87, "−1": 1.66}}, "rev-vdW-DF2": {"program": "VASP, shifted towards our DFT code", "charge": -1, "energy_eV": 1.08}, "agreement": {"on_the_sign": "they agree", "spread_eV": 0.22, "spread_as_percent_of_the_mean_size": 18}}, "explaining_quantities": {"about": "These are for the first supercell, and the charges that came out stable, except those whose energy is only an estimate. Each functional relaxes from the last one's structure, and stops once it's predicted to gain under 8 meV more (16 in r²SCAN, after its first step), so distances may be a few hundredths of an Å off its own minimum, or still the last one's. One k-point can split bonds that should be equal, by as much as 6% for a soft centre in a narrow gap, and so a splitting of that size doesn't show a real distortion. A guest's move off its site may be false too. Orbitals are Kohn–Sham ones at the supercell's one k-point, which misses the band edges, and count from that functional's own valence-band top with no correction for the cell's charge, so they aren't transition levels. The nearest atoms needn't all be bonded.", "host_band_edges_on_r²SCAN+rVV10's_structure_with_the_mean_potentials_aligned": {"r²SCAN+rVV10": {"valence_band_top_eV": 0.0, "conduction_band_bottom_eV": 0.66}, "HSE06": {"valence_band_top_eV": -0.18, "conduction_band_bottom_eV": 0.66}}, "host_static_permittivity_in_r²SCAN_principal_values": [23.5, 102.9, 102.9], "r²SCAN+rVV10": {"moments_and_shares": "within VASP's atomic spheres", "nearest_atoms_of_the_replaced_atom_Å": {"Te": [3.05, 3.08, 3.11, 3.25, 3.27, 3.28]}, "by_charge": {"+1": {"nearest_atoms_Å": {"Te": [2.58, 2.58, 2.6, 2.6, 3.94, 4.01]}, "guest_off_its_site_Å": 0.77, "largest_move_of_a_host_atom_Å": 0.81, "the_cell's_moment_μB": 0, "highest_filled_orbital": {"eV": -0.36, "percent_on_the_guest": 0}, "lowest_empty_orbital": {"eV": 0.82}}, "-1": {"nearest_atoms_Å": {"Te": [2.77, 2.79, 2.82, 3.22, 3.23, 3.27]}, "guest_off_its_site_Å": 0.06, "largest_move_of_a_host_atom_Å": 0.27, "the_cell's_moment_μB": 0, "highest_filled_orbital": {"eV": -0.11, "percent_on_the_guest": 14}, "lowest_empty_orbital": {"eV": 1.15, "percent_on_the_guest": 1}}}}, "HSE06": {"moments_and_shares": "Hirshfeld's and Voronoi's, in our DFT code", "nearest_atoms_of_the_replaced_atom_Å": {"Te": [3.05, 3.07, 3.09, 3.25, 3.27, 3.27]}, "by_charge": {"+1": {"nearest_atoms_Å": {"Te": [2.57, 2.57, 2.58, 2.58, 3.93, 4.01]}, "guest_off_its_site_Å": 0.77, "largest_move_of_a_host_atom_Å": 0.83, "the_cell's_moment_μB": 0, "highest_filled_orbital": {"eV": -0.34, "percent_on_the_guest": 1}, "lowest_empty_orbital": {"eV": 1.23, "percent_on_the_guest": 10}}, "-1": {"nearest_atoms_Å": {"Te": [2.76, 2.78, 2.8, 3.22, 3.24, 3.27]}, "guest_off_its_site_Å": 0.06, "largest_move_of_a_host_atom_Å": 0.27, "the_cell's_moment_μB": 0, "highest_filled_orbital": {"eV": -0.09, "percent_on_the_guest": 14}, "lowest_empty_orbital": {"eV": 1.42, "percent_on_the_guest": 1}}}}, "DD-RSH-CAM": {"moments_and_shares": "Hirshfeld's and Voronoi's, in our DFT code", "nearest_atoms_of_the_replaced_atom_Å": {"Te": [3.05, 3.08, 3.11, 3.25, 3.27, 3.28]}, "by_charge": {"+1": {"nearest_atoms_Å": {"Te": [2.57, 2.58, 2.59, 2.59, 3.93, 4.02]}, "guest_off_its_site_Å": 0.77, "largest_move_of_a_host_atom_Å": 0.84, "the_cell's_moment_μB": 0, "highest_filled_orbital": {"eV": -0.38, "percent_on_the_guest": 1}, "lowest_empty_orbital": {"eV": 0.98, "percent_on_the_guest": 11}}, "-1": {"nearest_atoms_Å": {"Te": [2.76, 2.79, 2.81, 3.22, 3.24, 3.27]}, "guest_off_its_site_Å": 0.06, "largest_move_of_a_host_atom_Å": 0.28, "the_cell's_moment_μB": 0, "highest_filled_orbital": {"eV": -0.16}, "lowest_empty_orbital": {"eV": 1.24, "percent_on_the_guest": 1}}}}}, "structure": {"host": {"relaxed_in": "r²SCAN+rVV10", "relaxed_by": "our DFT code", "cell": {"a": 4.395, "c": 31.38}, "sites": [["Bi", "6c", 0, 0, 0.3984], ["Te", "3a", 0, 0, 0], ["Te", "6c", 0, 0, 0.2137]], "starting_structure": "a measured one from the Crystallography Open Database"}, "defect_in_r²SCAN+rVV10": {"supercell_vectors_Å": [[-10.987, 3.806, 0.0], [-2.197, 6.344, -10.46], [-2.197, -8.881, -10.46]], "the_16_nearest_atoms_from_the_guest_by_charge_Å": {"+1": [["Te", 0.04, 2.47, 0.75], ["Te", 2.12, -0.83, 1.22], ["Te", -2.14, -0.86, 1.19], ["Te", 0.05, -1.4, -2.19], ["Te", -2.19, 1.75, -2.77], ["Te", 2.3, 1.78, -2.77], ["Bi", -2.13, -3.38, -0.61], ["Bi", 2.22, -3.38, -0.58], ["Bi", -4.36, 0.48, -0.68], ["Bi", 4.39, 0.49, -0.64], ["Te", 0.04, -2.0, 4.03], ["Bi", -2.22, 4.19, -0.71], ["Te", 0.03, -4.68, 1.17], ["Bi", 2.31, 4.21, -0.75], ["Te", -2.1, 1.83, 3.98], ["Te", 2.28, 1.84, 4.03]], "-1": [["Te", -0.03, 2.27, 1.58], ["Te", 1.98, -1.19, 1.57], ["Te", -2.03, -1.2, 1.55], ["Te", 2.12, 1.23, -2.08], ["Te", -2.13, 1.21, -2.11], ["Te", 0.01, -2.48, -2.13], ["Bi", 2.17, 3.72, -0.08], ["Bi", -2.2, 3.7, -0.07], ["Bi", 4.32, 0.0, -0.08], ["Bi", -2.15, -3.76, -0.1], ["Bi", -4.35, -0.01, -0.09], ["Bi", 2.17, -3.77, -0.08], ["Bi", -2.18, -1.26, -4.19], ["Bi", 0.0, 2.55, -4.18], ["Bi", 2.24, -1.24, -4.2], ["Te", 0.02, -2.49, 4.55]]}}}, "notes": {"on all the methods": ["Charges from +1 to −1 were calculated, in a supercell of 50 atoms whose images lie 11.6 Å apart. There, at one mean-value k-point, away from Γ, VASP relaxed 44 defect structures with PBEsol, and then, with r²SCAN+rVV10, the best at each charge that the defect held. A relaxation stops, often at its first step in the second functional, once it is predicted to gain under 4 meV more in the first or 8 meV in the second (16 after its first step), and that gain is counted. One that runs out of steps may have up to 50 meV left. The size correction (after Kumagai and Oba) uses a static permittivity of 23 to 103 by axis. Of the structures in PBEsol, 20 began from random distortions, at charges of +1, 0 and −1. Where PBEsol left other forms near the best there, the lowest few were relaxed in r²SCAN+rVV10 too. Last, four in PBEsol began from the best structure of a nearby charge. That stage found no clearly lower state that is counted.", "Only the nearest neighbours are listed, so longer bonds may be left out.", "Every value leaves out spin–orbit coupling, which in r²SCAN+rVV10 narrows the host's gap by 0.60 eV (88%).", "The host was relaxed with its symmetry kept. On a coarser k-mesh that both codes took, VASP's gap with the supercell's PAW files differs from our DFT code's in HSE06 by −0.060 eV (−7.1%), and in DD-RSH-CAM by −0.023 eV (−3.4%). The conduction-band bottom is set by our DFT code's gap, so depths below it from VASP's cells would change by as much against VASP's own.", "DD-RSH-CAM's share of exact exchange comes from the electronic permittivity in r²SCAN, and wasn't made self-consistent. Fitted to the screening in the random-phase approximation on r²SCAN's bands, its inverse range is 1.16 Å⁻¹.", "Spin–orbit coupling closes the host's gap in r²SCAN, or nearly does, and may invert its bands, so that gap's change may understate how far the edges move.", "The search can still miss a lower structure. In 91 settled defects of a random sample, twelve further random starting structures at each charge that they held lowered the least energy at some Fermi level by over 0.1 eV in 11, in r²SCAN's first supercell. The median of those falls was 0.4 eV (17% of the gap), and the largest 1.9 eV. Counting unstable charges too, 27 of 424 states fell by over 0.1 eV. This record's values include no such further random structures.", "To scale any error here, 0.1 eV is 12% of this crystal's gap in HSE06. The tests and other runs of ours that the methods' notes cite mostly used earlier builds of the programs."], "on r²SCAN+rVV10": ["Aligned by the mean electrostatic potential, HSE06's valence-band top lies 0.18 eV below r²SCAN+rVV10's, and its conduction-band bottom level with r²SCAN+rVV10's, whose gap is 0.66 eV with the supercell's settings. Unless it is said below, a deep level stays put while those edges move, so its depth changes by that edge's shift.", "With r²SCAN+rVV10, VASP also relaxed the states that are stable or nearly so in a larger supercell, of 95 atoms whose images lie 15.2 Å apart, and corrected them likewise. That changed their energies by −0.12 eV at +1, −0.18 eV at 0 and −0.06 eV at −1. In that cell they and the perfect crystal were last relaxed with four k-points in place of one, which by itself changed their energies by up to 0.23 eV, except that a state with a trapped or a widely spread carrier kept one, and takes that change from a state without it. The results include those changes, while the structures are the first cell's. Any other charge takes the change of the nearest one that was repeated. Counting from the valence-band top, the first cell alone gave (+1/−1) at 0.29 eV.", "The level (+1/−1) takes more than one electron at once (negative U), and there the charge 0 lies 0.22 eV higher.", "At a charge of −1, it has 6 Te at 2.77 to 3.27 Å, where Bi had 6 Te at 3.06 to 3.26 Å. At a charge of +1, it has 4 Te at 2.59 Å, where Bi had 6 Te at 3.06 to 3.26 Å (of which 2 Te are now 3.94 to 4.01 Å away), and lies 0.8 Å off the site, and 2 Te atoms have moved 0.6 to 0.8 Å towards the defect's site.", "The chemical potentials rest on energies at 0 K in r²SCAN+rVV10, by our DFT code, of the elements, the host and any competing phases, each relaxed within its symmetry and searched for lower magnetic states in small cells. Those phases were picked from lists of known and predicted crystals by earlier calculations and learned potentials' estimates, so one may have been missed. Unmeasured cells that seem to be only the host with a little of the guest weren't counted.", "The formation energy depends only on the difference between the two chemical potentials, and other pairs may give the same.", "The potentials depend on a compound of which our lists have no measured structure. If it isn't really so stable, the defect would usually cost less."], "on HSE06": ["Our DFT code then relaxed the perfect cell and three of the defect's structures in HSE06, on the same lattice but without dispersion forces. The perfect cell's atoms moved by up to 0.03 Å, which gained 0.03 eV, and the defect's structures were given the same moves beforehand. The valence-band top and the gap of 0.86 eV are HSE06's by our DFT code for the crystal's own cell, whose atoms were relaxed likewise, but on a k-mesh and with its symmetry kept. That widened the gap by 0.02 eV.", "At each structure's end our DFT code searched for a lower electronic state, with the net spin free. The atoms were held in that search, so it can miss a state that is lower only once they have moved. For the states that count it found none more than 0.03 eV lower.", "With r²SCAN+rVV10, VASP also relaxed the states that are stable or nearly so in a larger supercell, of 95 atoms whose images lie 15.2 Å apart, and corrected them likewise. That changed their energies by −0.12 eV at +1, −0.18 eV at 0 and −0.06 eV at −1. In that cell they and the perfect crystal were last relaxed with four k-points in place of one, which by itself changed their energies by up to 0.23 eV, except that a state with a trapped or a widely spread carrier kept one, and takes that change from a state without it. HSE06 wasn't run in that cell, and its energies at those charges are given the same changes. Any other charge takes the change of the nearest one that was repeated.", "As the Fermi level rises through the gap, the defect's charge goes from +1 to −1. (+1/−1) lies 0.39 eV above the valence-band top and 0.47 eV below the conduction-band bottom. It takes more than one electron at once (negative U), and there the charge 0 lies 0.14 eV higher.", "Counting from the valence-band top, the study from r²SCAN+rVV10's energies, in HSE06's gap of 0.84 eV on r²SCAN's structure, has (+1/−1) at 0.33 eV.", "At a charge of −1, it has 6 Te at 2.76 to 3.27 Å, where Bi had 6 Te at 3.05 to 3.25 Å. At a charge of +1, it has 4 Te at 2.57 Å, where Bi had 6 Te at 3.05 to 3.25 Å (of which 2 Te are now 3.93 to 4.01 Å away), and lies 0.8 Å off the site, and 2 Te atoms have moved 0.7 to 0.8 Å towards the defect's site.", "The defect's own relaxation in HSE06 gained 0.02 eV at +1, 0.01 eV at 0 and 0.01 eV at −1.", "The following capture's numbers are only for information, and aren't settled, since one of its two states isn't counted as stable. At a charge of 0 the defect can capture an electron from the conduction-band bottom, which frees 0.60 eV. The atoms then move, by 3.2 amu^½ Å in mass-weighted distance, and give 0.20 eV to phonons, so the emission peaks at 0.41 eV. Of that relaxation, 0.05 eV is the correction for the cell's size, mostly for the ions' polarisation beyond it. The motion and its forces are only those within the cell. By the forces that set off that motion, the phonons' mean energy is 16 meV, and so the Huang–Rhys factor is 13. That makes the band 0.13 eV wide at half its height in the cold, and 0.24 eV at 300 K. The two states' parabolas cross 0.21 eV up, which is the classical barrier to capture without light. Any error in HSE06's gap passes into these energies. This capture is at the level (0/−1), 0.26 eV above the valence-band top and 0.60 eV below the conduction-band bottom. That isn't among the levels above, since the state at a charge of 0 misses being stable by 0.14 eV where it comes nearest. In that state, with one unpaired electron and 47% of the atoms' spin on one Si and two Te, it has 6 Te at 2.69 to 3.26 Å, where Bi had 6 Te at 3.05 to 3.25 Å."], "on DD-RSH-CAM": ["Our DFT code then relaxed the perfect cell and three of the defect's structures in DD-RSH-CAM, on the same lattice but without dispersion forces. The perfect cell's atoms hardly moved. The valence-band top and the gap of 0.70 eV are DD-RSH-CAM's by our DFT code for the crystal's own cell, whose atoms were relaxed likewise, but on a k-mesh and with its symmetry kept. That hardly changed the gap. DD-RSH-CAM's share of exact exchange falls from 100% at short range to 4% at long range, which is the inverse of the crystal's electronic permittivity, and is half way between at 0.4 Å.", "At each structure's end our DFT code searched for a lower electronic state, with the net spin free. The atoms were held in that search, so it can miss a state that is lower only once they have moved. For the states that count it found none more than 0.03 eV lower.", "With r²SCAN+rVV10, VASP also relaxed the states that are stable or nearly so in a larger supercell, of 95 atoms whose images lie 15.2 Å apart, and corrected them likewise. That changed their energies by −0.12 eV at +1, −0.18 eV at 0 and −0.06 eV at −1. In that cell they and the perfect crystal were last relaxed with four k-points in place of one, which by itself changed their energies by up to 0.23 eV, except that a state with a trapped or a widely spread carrier kept one, and takes that change from a state without it. DD-RSH-CAM wasn't run in that cell, and its energies at those charges are given the same changes. Any other charge takes the change of the nearest one that was repeated.", "As the Fermi level rises through the gap, the defect's charge goes from +1 to −1. (+1/−1) lies 0.22 eV above the valence-band top and 0.48 eV below the conduction-band bottom. It takes more than one electron at once, but there the charge 0 lies 0.09 eV higher, so near that a negative U isn't shown.", "Counting from the valence-band top, the study from r²SCAN+rVV10's energies, in HSE06's gap of 0.8 eV, has (+1/−1) at 0.33 eV. That puts (+1/−1) 0.52 eV below HSE06's conduction-band bottom.", "At a charge of −1, it has 6 Te at 2.76 to 3.27 Å, where Bi had 6 Te at 3.06 to 3.26 Å. At a charge of +1, it has 4 Te at 2.58 Å, where Bi had 6 Te at 3.06 to 3.26 Å (of which 2 Te are now 3.93 to 4.02 Å away), and lies 0.8 Å off the site, and 2 Te atoms have moved 0.6 to 0.8 Å towards the defect's site.", "The defect's own relaxation in DD-RSH-CAM gained 0.01 eV at +1, 0.01 eV at 0 and 0.01 eV at −1."]}, "run_times": ["HSE06 single point, with a search for lower states, in our DFT code, 2 runs (50 atoms): 98 to 195 s each on 8 vCPUs (AMD EPYC).", "HSE06 relaxation, with a search for lower states, in our DFT code (50 atoms): 16 s on one H200.", "HSE06 band edges of the host in our DFT code, 2 runs (5 atoms): 8 to 13 s each on 16 vCPUs (AMD EPYC, Intel Xeon).", "HSE06 relaxation of the host's own cell in our DFT code (5 atoms): 56 s on 8 vCPUs (Intel Xeon).", "HSE06 relaxation, with a search for lower states, in our DFT code, 3 runs (50 atoms): 416 to 2,174 s each on 8 vCPUs (Intel Xeon).", "DD-RSH-CAM single point, with a search for lower states, in our DFT code (50 atoms): 228 s on 8 vCPUs (AMD EPYC).", "DD-RSH-CAM relaxation, with a search for lower states, in our DFT code, 4 runs (50 atoms): 136 to 1,156 s each on 8 vCPUs (AMD EPYC, Intel Xeon).", "DD-RSH-CAM band edges of the host in our DFT code (5 atoms): 8 s on 16 vCPUs (AMD EPYC).", "DD-RSH-CAM relaxation of the host's own cell in our DFT code (5 atoms): 15 s on 8 vCPUs (AMD EPYC).", "HSE06 single point of a reference in our DFT code, 2 runs (2 atoms): 7 to 16 s each on 8 vCPUs (AMD EPYC).", "r²SCAN+rVV10 single point, with a search for lower states, in our DFT code, 3 runs (50 atoms): 35 to 40 s each on 8 vCPUs (AMD EPYC).", "r²SCAN+rVV10 single point of a reference in our DFT code, 2 runs (2 atoms): 6 to 7 s each on 8 vCPUs (Intel Xeon)."]}